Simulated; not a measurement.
{"formula": "GaAs", "space_group": "F-43m", "property": "a dopant's or impurity's charge states, levels and formation energy", "of": {"defect": "In on Ga's site"}, "series": ["Guests on Ga's site in GaAs (F-43m)", "In on Ga's site in different crystals"], "results": {"r²SCAN": {"method": {"name": "r²SCAN supercell at one k-point, searched from several starting structures in PBEsol, corrected for its size, and set against HSE06's band edges, with the energies of the states that are stable or nearly so from a larger supercell of 128 atoms at four k-points", "program": "VASP 6.6.1 for the supercells and the alignment of the band edges, and our DFT code for the host's permittivities, gap in HSE06 and competing phases, with our own scripts for the search, the relaxations and the size correction", "known_error": "As it's run here, against 16 measured levels of s and p elements on a site (12 in Si or Ge), this method was 0.09 eV off on average, or 7% of the gap (34% at worst), where guessing mid-gap is 31% off. That passed our mark. It gave no value for 2 more. The tests of the method as it's run here weren't blind: the calculation, and our rules for which values count, were refined after results on those cases had been seen, though nothing was fitted to them. Formation energies were checked only for 8 interstitial 3d metals in Si, and were 0.43 eV (16%) from measured ones on average, and mostly too low.", "formation_energies": "They are VASP's, all shifted by under 0.01 eV, which is our DFT code's difference from it on single points at a charge of 0, each with its own elements. That is because VASP's PAW files here are lighter."}, "values": {"host_band_gap_in_HSE06_eV": 1.36, "stable_charges": [0], "transition_levels": [], "formation_energy_with_fermi_level_at_valence_band_top_eV": {"0": 0.19}, "formation_energy_with_fermi_level_in_mid_gap_eV": 0.19, "growth_for_these_energies": {"favours_the_defect": "most", "chemical_potentials_from_elements_at_0_K_eV": {"In": 0.0, "Ga": -0.13}, "in_equilibrium_with": ["solid InAs from the Materials Project"]}}, "bader_charges": {"method": "Bader's partition of r²SCAN's density in our DFT code, on VASP's structures and spins, in units of e. They are usually much smaller than formal charges.", "by_the_cell's_charge": {"0": {"guest": 0.82, "atom_that_it_replaces": 0.77, "nearest_neighbours": [{"element": "As", "count": 4, "mean_charge": -0.8, "in_the_perfect_crystal": -0.77}]}}}, "second_code": {"method": "Our DFT code repeated the stable states in r²SCAN as single points on VASP's structures and spins, with its own PAW files and its own energies of the elements. It then searched each for a lower electronic state, with the spin free and the atoms held. The structures, the band edges, any change in a larger supercell and any hydrogen-like estimate are taken from the first calculation, so those aren't checked.", "formation_energy_from_the_elements_in_mid_gap": {"VASP_eV": 0.32, "dft_eV": 0.32, "difference_as_percent": 1.3}, "search_by_charge": {"0": "It found no state more than 0.05 eV lower."}}}, "HSE06": {"method": {"name": "HSE06 supercell at one k-point, with the atoms relaxed from where r²SCAN left them after a search in PBEsol, and corrected for its size, with r²SCAN's changes of energy in a larger supercell of 128 atoms at four k-points", "program": "Our DFT code, after the semilocal runs in VASP 6.6.1, with our own scripts for the search, the relaxations and the size correction", "known_error": "As it's run here, against 18 measured levels of s and p elements on a site (13 in Si or Ge), this method was 0.08 eV off on average, or 9% of the gap (36% at worst), and mostly too high, where guessing mid-gap is 32% off. That passed our mark. The tests of the method as it's run here weren't blind: the calculation, and our rules for which values count, were refined after results on those cases had been seen, though nothing was fitted to them."}, "values": {"host_band_gap_eV": 1.36, "stable_charges": [0], "transition_levels": []}}, "DD-RSH-CAM": {"method": {"name": "DD-RSH-CAM supercell at one k-point, with the atoms relaxed from where r²SCAN left them after a search in PBEsol, and corrected for its size, with r²SCAN's changes of energy in a larger supercell of 128 atoms at four k-points", "program": "Our DFT code, after the semilocal runs in VASP 6.6.1, with our own scripts for the search, the relaxations and the size correction", "known_error": "As it's run here, against 16 measured levels of s and p elements on a site (13 in Si or Ge), this method was 0.10 eV off on average, or 10% of the gap (42% at worst), and mostly too high, where guessing mid-gap is 31% off. That passed our mark. It gave no value for 2 more. The tests of the method as it's run here weren't blind: the calculation, and our rules for which values count, were refined after results on those cases had been seen, though nothing was fitted to them."}, "values": {"host_band_gap_eV": 1.57, "stable_charges": [0], "transition_levels": []}}}, "agreement": "The functionals r²SCAN, HSE06 and DD-RSH-CAM agree that this defect stays neutral, with no donor or acceptor level. These results aren't independent: the hybrids start from r²SCAN's structures and spins, or from each other's, and try no other charge, and r²SCAN takes HSE06's band edges.", "formation_energy_from_the_elements_in_mid_gap": {"about": "The guest comes from its element at 0 K, and any atom that it replaces returns to its own, so no compound limits their chemical potentials. The Fermi level is in the middle of HSE06's gap, and each method has its own lowest charge there. The elements have r²SCAN's structures and magnetic orders in each method, but for weak moments and moves worth under 0.05 eV, and any change that r²SCAN found in a larger supercell is added in each. Unless it's noted otherwise, the r²SCAN and rev-vdW-DF2 values are VASP's, shifted by our DFT code's difference from it on single points in r²SCAN. The HSE06 value comes from the same code and supercells as its levels, with no dispersion forces. The rev-vdW-DF2 value comes from single points in VASP on r²SCAN's structures and spins, at each charge within 0.5 eV of the lowest in r²SCAN. HSE06's and rev-vdW-DF2's formation energies haven't been checked against measurements.", "r²SCAN": {"program": "VASP, shifted towards our DFT code", "charge": 0, "energy_eV": 0.32}, "HSE06": {"program": "our DFT code", "charge": 0, "energy_eV": 0.43, "by_charge_with_fermi_level_at_valence_band_top_eV": {"0": 0.43}}, "rev-vdW-DF2": {"program": "VASP, shifted towards our DFT code", "charge": 0, "energy_eV": 0.53}, "agreement": {"on_the_sign": "they agree", "spread_eV": 0.21, "spread_as_percent_of_the_mean_size": 49}}, "explaining_quantities": {"about": "These are for the first supercell, and the charges that came out stable, except those whose energy is only an estimate. Each functional relaxes from the last one's structure, and stops once it's predicted to gain under 8 meV more (16 in r²SCAN, after its first step), so distances may be a few hundredths of an Å off its own minimum, or still the last one's. One k-point can split bonds that should be equal, by as much as 6% for a soft centre in a narrow gap, and so a splitting of that size doesn't show a real distortion. A guest's move off its site may be false too. Orbitals are Kohn–Sham ones at the supercell's one k-point, which misses the band edges, and count from that functional's own valence-band top with no correction for the cell's charge, so they aren't transition levels. The nearest atoms needn't all be bonded.", "host_band_edges_on_r²SCAN's_structure_with_the_mean_potentials_aligned": {"r²SCAN": {"valence_band_top_eV": 0.0, "conduction_band_bottom_eV": 0.93}, "HSE06": {"valence_band_top_eV": -0.17, "conduction_band_bottom_eV": 1.19}}, "host_static_permittivity_in_r²SCAN_principal_values": [13.6, 13.6, 13.6], "r²SCAN": {"moments_and_shares": "within VASP's atomic spheres", "nearest_atoms_of_the_replaced_atom_Å": {"As": [2.45, 2.45, 2.45, 2.45]}, "by_charge": {"0": {"no_atom_moved_in_this_functional": true, "nearest_atoms_Å": {"As": [2.58, 2.59, 2.59, 2.59]}, "guest_off_its_site_Å": 0.04, "largest_move_of_a_host_atom_Å": 0.16, "the_cell's_moment_μB": 0, "highest_filled_orbital": {"eV": -0.1, "percent_on_the_guest": 2}, "lowest_empty_orbital": {"eV": 1.86, "percent_on_the_guest": 1}}}}, "HSE06": {"moments_and_shares": "Hirshfeld's and Voronoi's, in our DFT code", "nearest_atoms_of_the_replaced_atom_Å": {"As": [2.45, 2.45, 2.45, 2.45]}, "by_charge": {"0": {"nearest_atoms_Å": {"As": [2.57, 2.57, 2.57, 2.57]}, "guest_off_its_site_Å": 0.03, "largest_move_of_a_host_atom_Å": 0.13, "the_cell's_moment_μB": 0, "highest_filled_orbital": {"eV": -0.17, "percent_on_the_guest": 1}, "lowest_empty_orbital": {"eV": 2.32, "percent_on_the_guest": 1}}}}, "DD-RSH-CAM": {"moments_and_shares": "Hirshfeld's and Voronoi's, in our DFT code", "nearest_atoms_of_the_replaced_atom_Å": {"As": [2.45, 2.45, 2.45, 2.45]}, "by_charge": {"0": {"nearest_atoms_Å": {"As": [2.57, 2.57, 2.57, 2.57]}, "guest_off_its_site_Å": 0.03, "largest_move_of_a_host_atom_Å": 0.13, "the_cell's_moment_μB": 0, "highest_filled_orbital": {"eV": -0.16, "percent_on_the_guest": 1}, "lowest_empty_orbital": {"eV": 2.4, "percent_on_the_guest": 1}}}}}, "structure": {"host": {"relaxed_in": "r²SCAN", "relaxed_by": "our DFT code", "cell": {"a": 5.668}, "sites": [["Ga", "4a", 0, 0, 0], ["As", "4c", 0.25, 0.25, 0.25]], "starting_structure": "a measured one from the Crystallography Open Database"}, "defect_in_r²SCAN": {"supercell_vectors_Å": [[-8.502, 0.0, 8.502], [0.0, 8.502, 8.502], [-8.502, 8.502, 0.0]], "the_16_nearest_atoms_from_the_guest_by_charge_Å": {"0": [["As", -1.5, 1.47, -1.5], ["As", 1.51, 1.46, 1.51], ["As", 1.49, -1.52, -1.47], ["As", -1.47, -1.52, 1.49], ["Ga", -2.85, 2.82, 0.0], ["Ga", 0.0, 2.82, -2.85], ["Ga", 0.01, 2.82, 2.86], ["Ga", 2.86, 2.82, 0.01], ["Ga", -2.84, -0.04, 2.85], ["Ga", 2.85, -0.04, -2.85], ["Ga", -2.85, -0.05, -2.85], ["Ga", 2.86, -0.05, 2.86], ["Ga", 0.0, -2.88, -2.84], ["Ga", -2.84, -2.89, 0.0], ["Ga", 2.85, -2.88, 0.01], ["Ga", 0.01, -2.89, 2.85]]}}}, "notes": {"on all the methods": ["Charges from +2 to −2 were calculated, in a supercell of 54 atoms whose images lie 12.0 Å apart. There, at one mean-value k-point, away from Γ, VASP relaxed 18 defect structures with PBEsol, and then, with r²SCAN, the best at each charge that the defect held. A relaxation stops, often at its first step in the second functional, once it is predicted to gain under 4 meV more in the first or 8 meV in the second (16 after its first step), and that gain is counted. One that runs out of steps may have up to 50 meV left. The size correction (after Kumagai and Oba) uses a static permittivity of 13.6. Of the structures in PBEsol, 4 began from random distortions, at a charge of 0. Where PBEsol left other forms near the best there, the lowest few were relaxed in r²SCAN too. That stage found no clearly lower state that is counted.", "An electron that might trap itself beside it wasn't sought.", "Only the nearest neighbours are listed, so longer bonds may be left out.", "Every value leaves out spin–orbit coupling, which in r²SCAN narrows the host's gap by 0.11 eV (11%).", "The host was relaxed with its symmetry kept. On a coarser k-mesh that both codes took, VASP's gap with the supercell's PAW files differs from our DFT code's in HSE06 by −0.016 eV (−1.2%), and in DD-RSH-CAM by −0.075 eV (−4.7%). The conduction-band bottom is set by our DFT code's gap, so depths below it from VASP's cells would change by as much against VASP's own.", "DD-RSH-CAM's share of exact exchange comes from the electronic permittivity in r²SCAN, and wasn't made self-consistent. Fitted to the screening in the random-phase approximation on r²SCAN's bands, its inverse range is 1.20 Å⁻¹.", "The search can still miss a lower structure. In 91 settled defects of a random sample, twelve further random starting structures at each charge that they held lowered the least energy at some Fermi level by over 0.1 eV in 11, in r²SCAN's first supercell. The median of those falls was 0.4 eV (17% of the gap), and the largest 1.9 eV. Counting unstable charges too, 27 of 424 states fell by over 0.1 eV. This record's values include no such further random structures.", "To scale any error here, 0.1 eV is 7.4% of this crystal's gap in HSE06. The tests and other runs of ours that the methods' notes cite mostly used earlier builds of the programs."], "on r²SCAN": ["Aligned by the mean electrostatic potential, HSE06's valence-band top lies 0.17 eV below r²SCAN's, and its conduction-band bottom 0.25 eV above r²SCAN's, whose gap is 0.93 eV with the supercell's settings. Unless it is said below, a deep level stays put while those edges move, so its depth changes by that edge's shift.", "With r²SCAN, VASP also relaxed the states that are stable or nearly so in a larger supercell, of 128 atoms whose images lie 16.0 Å apart, and corrected them likewise. That changed their energies by −0.03 eV at 0. In that cell they and the perfect crystal were last relaxed with four k-points in place of one, which by itself changed their energies by up to 0.01 eV. The results include those changes, while the structures are the first cell's. Any other charge takes the change of the nearest one that was repeated. Counting from the valence-band top, the first cell alone gave no level in the gap.", "The defect is neutral at every Fermi level, with no level in the gap.", "At a charge of 0, it has 4 As at 2.59 Å, where Ga had 4 As at 2.45 Å.", "The chemical potentials rest on energies at 0 K in r²SCAN, by our DFT code, of the elements, the host and any competing phases, each relaxed within its symmetry and searched for lower magnetic states in small cells. Those phases were picked from lists of known and predicted crystals by earlier calculations and learned potentials' estimates, so one may have been missed. Unmeasured cells that seem to be only the host with a little of the guest weren't counted.", "The formation energy depends only on the difference between the two chemical potentials, and other pairs may give the same."], "on HSE06": ["Our DFT code then relaxed the perfect cell and one of the defect's structures in HSE06, on the same lattice. The perfect cell's atoms hardly moved. The valence-band top is the perfect cell's highest level, moved by HSE06's step from its k-point to the true top, and the gap of 1.4 eV is HSE06's by our DFT code.", "At each structure's end our DFT code searched for a lower electronic state, with the net spin free. The atoms were held in that search, so it can miss a state that is lower only once they have moved. For the states that count it found none more than 0.03 eV lower.", "With r²SCAN, VASP also relaxed the states that are stable or nearly so in a larger supercell, of 128 atoms whose images lie 16.0 Å apart, and corrected them likewise. That changed their energies by −0.03 eV at 0. In that cell they and the perfect crystal were last relaxed with four k-points in place of one, which by itself changed their energies by up to 0.01 eV. HSE06 wasn't run in that cell, and its energies at those charges are given the same changes. Any other charge takes the change of the nearest one that was repeated.", "The defect is neutral at every Fermi level, with no level found in the gap. No positive state was found to be stable in the gap. No negative state was found to be stable in the gap.", "Counting from the valence-band top, the study from r²SCAN's energies, in the same gap, has no level in the gap.", "At a charge of 0, it has 4 As at 2.57 Å, where Ga had 4 As at 2.45 Å.", "The defect's own relaxation in HSE06 gained 0.00 eV at 0."], "on DD-RSH-CAM": ["Our DFT code then relaxed the perfect cell and one of the defect's structures in DD-RSH-CAM, on the same lattice. The perfect cell's atoms hardly moved. The valence-band top is the perfect cell's highest level, moved by DD-RSH-CAM's step from its k-point to the true top, and the gap of 1.6 eV is DD-RSH-CAM's by our DFT code. DD-RSH-CAM's share of exact exchange falls from 100% at short range to 9% at long range, which is the inverse of the crystal's electronic permittivity, and is half way between at 0.4 Å.", "At each structure's end our DFT code searched for a lower electronic state, with the net spin free. The atoms were held in that search, so it can miss a state that is lower only once they have moved. For the states that count it found none more than 0.03 eV lower.", "With r²SCAN, VASP also relaxed the states that are stable or nearly so in a larger supercell, of 128 atoms whose images lie 16.0 Å apart, and corrected them likewise. That changed their energies by −0.03 eV at 0. In that cell they and the perfect crystal were last relaxed with four k-points in place of one, which by itself changed their energies by up to 0.01 eV. DD-RSH-CAM wasn't run in that cell, and its energies at those charges are given the same changes. Any other charge takes the change of the nearest one that was repeated.", "The defect is neutral at every Fermi level, with no level found in the gap. No positive state was found to be stable in the gap. No negative state was found to be stable in the gap.", "Counting from the valence-band top, the study from r²SCAN's energies, in HSE06's gap of 1.4 eV, has no level in the gap.", "At a charge of 0, it has 4 As at 2.57 Å, where Ga had 4 As at 2.45 Å.", "The defect's own relaxation in DD-RSH-CAM gained 0.00 eV at 0."]}, "run_times": ["HSE06 single point, with a search for lower states, in our DFT code (54 atoms): 153 s on 8 vCPUs (AMD EPYC).", "HSE06 relaxation, with a search for lower states, in our DFT code (54 atoms): 97 s on 8 vCPUs (AMD EPYC).", "HSE06 band edges of the host in our DFT code (2 atoms): 4 s on 16 vCPUs (AMD EPYC).", "HSE06 relaxation, with a search for lower states, in our DFT code (54 atoms): 19 s on one H200.", "DD-RSH-CAM single point, with a search for lower states, in our DFT code (54 atoms): 197 s on 8 vCPUs (AMD EPYC).", "DD-RSH-CAM relaxation, with a search for lower states, in our DFT code (54 atoms): 93 s on 8 vCPUs (AMD EPYC).", "DD-RSH-CAM band edges of the host in our DFT code (2 atoms): 6 s on 16 vCPUs (AMD EPYC).", "DD-RSH-CAM relaxation, with a search for lower states, in our DFT code (54 atoms): 19 s on one H200.", "HSE06 single point of a reference in our DFT code, 2 runs (1 to 4 atoms): 15 to 23 s each on 8 vCPUs (AMD EPYC).", "r²SCAN single point, with a search for lower states, in our DFT code, 2 runs (54 atoms): 32 to 41 s each on 8 vCPUs (AMD EPYC).", "r²SCAN single point of a reference in our DFT code, 2 runs (1 to 4 atoms): 3 to 4 s each on 8 vCPUs (AMD EPYC)."]}